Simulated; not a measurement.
{"formula": "Pd2Pt2Cu3", "space_group": "C2/m", "property": "optical response and colour of a metal", "method": {"name": "r²SCAN", "program": "dft", "known_error": "In our tests on 21 metals, its reflectance near 633 nm missed the measured one by 4 percentage points in the median, but by 19 to 28 in copper, TiN and AuAl₂, and in an earlier test by 38 in VN."}, "notes": ["The spectrum is that of independent particles, without local fields or spin–orbit coupling. The free electrons' damping isn't calculated, but taken as 0.1 eV. The transitions between bands are smeared by 0.1 eV, and their lifetimes, which would smooth peaks and dips, are left out.", "A reflectance is a flat surface's at normal incidence, and the colour is that of its mirror reflection in daylight. They and ε are means over polarisations. The film is free-standing and has that mean ε, and the sunlight is AM1.5G. The sphere is far smaller than the wavelength, and a value for a range is a mean over photon energy.", "r²SCAN puts the filled d bands of Cu too high, so any transitions from them begin too low, in a true metal by some tenths of an eV.", "The lowest plasmon is taken as the first energy at which ε₁ rises through zero with an ε₂ under 2, or under 5 if that zero is sharp."], "structure": {"cell": {"a": 8.516, "b": 3.84, "c": 5.888, "beta": 97.35}, "sites": [["Pd", "4i", 0.1449, 0, 0.4215], ["Pt", "4i", 0.4317, 0, 0.2656], ["Cu", "2a", 0, 0, 0], ["Cu", "4i", 0.2784, 0, 0.8613]], "relaxed_in": "r²SCAN", "starting_structure": "a calculated one from the Alexandria database"}, "values": {"unscreened_plasma_energy_of_free_electrons_eV": 4.36, "least_unscreened_plasma_energy_over_polarisations_eV": 3.89, "polarisation_of_plasmon_and_onset": "in the direction in which the crystal conducts best", "lowest_plasmon_eV": null, "interband_onset_eV": null, "reflectance_percent": {"450 nm": 61, "550 nm": 66, "633 nm": 69, "650 nm": 69}, "permittivity_at_633_nm": {"ε1": -13, "ε2": 20}, "interband_ε2": {"0.5 eV": 116, "0.75 eV": 91, "1 eV": 58, "1.25 eV": 40, "1.5 eV": 30, "2 eV": 19, "3 eV": 11, "5 eV": 4.9}, "plasmonic_quality_−ε1/ε2_at_633_nm": 0.66, "colour_CIELAB": {"L*": 85, "a*": 0, "b*": 4, "C*": 4}, "sunlight_absorbed_by_an_opaque_piece_percent": 29, "daylight_through_a_10_nm_film_percent": 23, "width_of_hyperbolic_range_eV": 0.0, "absorption_of_a_small_sphere_in_water_um2_per_um3": {"400 to 700 nm": 17, "700 to 1350 nm": 3.3}, "mean_interband_ε2_from_800_to_2500_nm": 63}, "ground_state": {"method": "r²SCAN", "program": "dft", "energy_above_hull_meV_per_atom": 35, "magnetic_order": "none"}, "notes_on_the_results": {"notes": ["The free electrons' plasma energy is 4.36 eV (4.6 along b, 4.6 at 22° from c and 3.9 at 15° from a). The plasmon is given for light polarised in the direction in which the crystal conducts best. That polarisation's ε₁ first rises through zero at 7.66 eV, but with an ε₂ of 3.0 that is too damped to count as a plasmon. With such a loss a zero counts only if its width is under a fifth of its energy, and this one's width is more than that energy. That polarisation has no plasmon up to 24 eV.", "For light polarised in the direction in which the crystal conducts best, the ε₂ of the transitions between bands is already over 1 at 0.3 eV, the lowest energy that is looked at, so no onset is given.", "At 633 nm, depending on the polarisation, the reflectance runs from 65 to 71%, a contrast of 5 points by the unrounded values.", "The absorption of a small sphere of it in water has no strong, clear peak between 0.5 and 5 eV, but rises to 95 μm² per μm³ by 5 eV. The sphere's plasmon needs ε₁ near −3.5 and a small ε₂."]}, "run_times": {"this_property": ["r²SCAN single point with independent-particle optics (7 atoms, 756 k-points, 378-point k-mesh for the optics, 117 bands, k·p interpolation between the k-points): 2.5 min on 4 vCPUs (AMD EPYC)."]}}